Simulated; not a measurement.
{"formula": "Cu2BeSnS4", "space_group": "I-42m", "property": "point defect", "of": {"defect": "Cu on Be's site"}, "method": {"name": "r²SCAN supercell at one k-point, searched from several starting structures in PBEsol, corrected for its size, and set against HSE06's band edges", "program": "VASP 6.6.1, with our DFT code for the band edges and the permittivity, and pydefect 0.10.1 for the correction"}, "notes": ["Charges from +3 to −3 were calculated, in a supercell of 48 atoms whose images lie 9.9 Å apart. There, at one mean-value k-point, away from Γ, VASP relaxed 21 defect structures with PBEsol, and then, with r²SCAN, the best at each charge that the defect held. A relaxation stops, often at its first step in the second functional, once it is predicted to gain under 4 meV more in the first or 8 meV in the second, and that gain is counted. One that runs out of steps may have up to 50 meV left. The size correction (after Kumagai and Oba) uses a static permittivity of 9.6 to 10.8 by axis, from our DFT code's perturbation theory with r²SCAN. That functional gives this crystal a direct gap of only 0.34 eV, so the permittivity is a rough one, from a coarse k-mesh that avoids the points of high symmetry.", "Where Cu has a partly filled d or f shell, its levels are less sure, since r²SCAN misplaces such a shell.", "The remaining notes are on the crystal's structure and ground state.", "r²SCAN puts Cu's and Ag's filled d levels too high, so such a compound's gap is typically 0.6 to 1.1 eV too narrow, and can close."], "caution": "Some of these results are doubtful; see the notes after them.", "values": {"host_band_gap_eV": 1.16, "stable_charges": [0, -1], "transition_levels": [{"charges": "0/-1", "above_valence_band_eV": 0.76, "below_conduction_band_eV": 0.39}], "formation_energy_with_fermi_level_at_valence_band_top_eV": {"+1": 0.36, "0": 0.0, "-1": 0.76}, "formation_energy_with_fermi_level_in_mid_gap_eV": 0.0, "growth_for_these_energies": {"favours_the_defect": "most", "chemical_potentials_from_elements_at_0_K_eV": {"Cu": 0.0, "Be": -1.61}, "in_equilibrium_with": ["the phases into which the crystal would decompose, in its place", "solid BeS from the Materials Project", "solid SnS from the Materials Project", "solid Cu₃SnS₄ from Alexandria"]}, "unpaired_electrons": {"0": 1, "-1": 0}}, "structure": {"cell": {"a": 5.23, "c": 10.712}, "sites": [["Cu", "4d", 0, 0.5, 0.25], ["Be", "2a", 0, 0, 0], ["Sn", "2b", 0, 0, 0.5], ["S", "8i", 0.2243, 0.2243, 0.1255]], "relaxed_in": "r²SCAN", "starting_structure": "a calculated one, made by putting other elements into a structure from the Materials Project or the Crystallography Open Database and relaxing it with the learned potential PET-OMat"}, "ground_state": {"method": "r²SCAN", "program": "our DFT code", "energy_above_hull_meV_per_atom": 26, "magnetic_order": "none"}, "notes_on_the_results": {"notes": ["Aligned by the mean electrostatic potential, HSE06's valence-band top lies 0.69 eV below r²SCAN's, and its conduction-band bottom 0.10 eV above r²SCAN's, whose gap is 0.36 eV with the supercell's settings. These values leave out spin–orbit coupling, which hardly changes the ground state's gap. Unless it is said below, a deep level stays put while those edges move, so its depth changes by that edge's shift.", "No positive state was found to be stable in the gap (though the crossing (+1/0) lies only 0.36 eV inside the valence band).", "At a charge of −1, it has 4 S at 2.27 Å, where Be had 4 S at 2.13 Å. At a charge of 0, with one unpaired electron and 42% of the atoms' spin on five Cu, it has 4 S at 2.27 Å, where Be had 4 S at 2.13 Å.", "These energies put the crystal 26 meV per atom above its competing phases of other formulas, which is within the functional's error, so it is taken as level with them, which narrows the chemical potentials' range or fixes them.", "The following capture's numbers are only for information, and aren't settled, since its level may in truth be shallow. At a charge of −1 the defect can capture a hole from the valence-band top, which frees 0.76 eV. The atoms then move, by 0.8 amu^½ Å in mass-weighted distance, and give 0.07 eV to phonons, so the emission peaks at 0.69 eV. Of that relaxation, 0.05 eV is the correction for the cell's size, mostly for the ions' polarisation beyond it. The motion and its forces are only those within the cell. They relax too little within the cell for the phonons' energy to be told from noise, but by a classical estimate the band is 0.15 eV wide at half its height at 300 K. As it came, that energy is 36 meV, for a Huang–Rhys factor of 2.0, which is only for information. The two states' parabolas cross 1.6 eV up, which is the classical barrier to capture without light. Any error in HSE06's gap passes into these energies.", "With the Fermi level at the valence-band top, the formation energy is 2.72 eV at a charge of +3 and 1.71 eV at +2. By these runs those charges are never stable, and in a larger cell the defect may not keep them.", "With the Fermi level less than 0.40 eV below the conduction-band bottom its energy is below zero, so it would form until it had pushed the Fermi level back.", "At a charge of +1, where it isn't stable, the last carriers may be the band's own, which only so small a cell holds near the defect. The depth of the level (0/−1) is nearly all the valence-band top's move to HSE06's and the size correction, so it may in truth be shallow. Only the nearest neighbours are listed, so longer bonds may be left out."], "on_the_method": {"known_error": "This sort of defect wasn't checked systematically, but donors' levels deeper than 0.1 eV were 0.4 eV from measured ones on average, and anion vacancies' 0.6 eV; formation energies were 0.5 eV off for Schottky and Frenkel pairs, nearly all in halides, and a like calculation of neutral oxygen vacancies was 0.8 eV off."}}, "run_times": {"this_property": ["Our DFT code, HSE06 single point with band energies (8 atoms, 5×5×5 k-mesh, bands at 1 k-point): 39 s on 16 vCPUs (AMD EPYC).", "Our DFT code, r²SCAN single point with band energies (8 atoms, 147 k-points, bands at 4 k-points): 9 s on 4 vCPUs (AMD EPYC).", "Our DFT code, r²SCAN DFPT permittivity and Born charges with their ground state (8 atoms, 75 k-points): 4.8 min on 4 vCPUs (AMD EPYC).", "Our DFT code, r²SCAN DFPT Γ-point phonons with their ground state (8 atoms, 75 k-points): 15 min on 4 vCPUs (AMD EPYC).", "pydefect, finite-size charge corrections, 24 runs: 2 to 3 s each on 4 vCPUs (AMD EPYC), summing to 51 s.", "Its runs, timed or not, include those on the perfect crystal, and any on an element, but not those behind its hull of competing phases."]}}